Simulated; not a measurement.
{"material": "amorphous Ge₁₈Se₄₅.₉Te₃₆.₁", "family": "chalcogenide glasses", "design": {"Ge": 18, "As": 0, "Sb": 0, "Si": 0, "Ga": 0, "chalcogens": {"Se": 56, "Te": 44}}, "nominal_atomic_percent": {"Ge": 18, "Se": 45.92, "Te": 36.08}, "method": "A learned potential (a NEP fitted to r²SCAN-D3) cooled 16 melts of about 400 atoms from 1400 K at 0.5 K/ps in LAMMPS. The melts were cooled under 0.1 GPa, which was then released. The densities and neighbours are the potential's, at 300 K, over the 16 that stayed amorphous. The mean coordination counts an atom's neighbours, which lie within 1.18 times the sum of the covalent radii. The neighbours are counted in the same way. The rest are means over small cells, which the potential quenched faster. r²SCAN-D3 in the DFT code relaxed the atoms without spin, in a cell whose volume the potential had set, and HSE06 was run on the result. A gap lies between a cell's highest filled and lowest empty levels at Γ. The gap without tail states leaves about four orbitals per hundred atoms out of each band. The formation energy is from the elements' crystals, with no correction. The quench is many orders of magnitude faster than any real melt's, and the glass has no hydrogen or pores, so a deposited film may be denser or lighter. This composition may crystallise or unmix when it is really melted. In tests r²SCAN-D3 lowered the potential's resting cells by 20 to 75 meV/atom, so the potential's structures are approximate.", "check_against_measurements": {"summary": "This method's density was compared with 44 bulk chalcogenide glasses. It was 5% low on average and 12% low at worst, and a change between any two was off by 4.4% (root mean square). Between like glasses of one series it did no better than keeping the volume of an atom constant. The error follows the composition, for a reason that is unchecked. Ge–As–Se glasses with at most 25% Ge and at least 60% Se were 6 to 10% too light and GeS₂ 12%, while selenides with 33 to 40% Ge were within 2%, glasses with Ga within about 3%, and tellurides 0 to 5% too light. The number density is the same quantity over the known mean mass, so it has the same errors. No deposited film was compared, and nor was any gap, formation energy or coordination number.", "properties": {"density": {"bar": "met", "least_change_taken_as_resolved": "13%"}, "number density": {"bar": "met", "least_change_taken_as_resolved": "13%"}}}, "density_g_per_cm3": {"mean": 4.66, "standard_error": 0.009}, "atoms_per_nm3": {"mean": 29.424, "standard_error": 0.059}, "mean_coordination": {"mean": 2.406, "standard_error": 0.004}, "formation_energy_ev_per_atom": {"mean": -0.048, "standard_error": 0.002}, "r2scan_gap_ev": {"mean": 0.839, "standard_error": 0.027}, "r2scan_gap_without_tail_states_ev": {"mean": 1.288, "standard_error": 0.019}, "hse06_gap_ev": {"mean": 1.218, "standard_error": 0.03}, "hse06_gap_without_tail_states_ev": {"mean": 1.749, "standard_error": 0.018}, "each_glass_density_g_per_cm3": [4.612, 4.642, 4.698, 4.639, 4.663, 4.671, 4.719, 4.629, 4.63, 4.587, 4.725, 4.677, 4.651, 4.652, 4.69, 4.674], "neighbours": {"Ge": {"Ge": {"number": 0.005, "distance_angstrom": 2.562}, "Se": {"number": 3.544, "distance_angstrom": 2.392}, "Te": {"number": 0.452, "distance_angstrom": 2.626}}, "Se": {"Ge": {"number": 1.389, "distance_angstrom": 2.392}, "Se": {"number": 0.099, "distance_angstrom": 2.385}, "Te": {"number": 0.52, "distance_angstrom": 2.595}}, "Te": {"Ge": {"number": 0.226, "distance_angstrom": 2.626}, "Se": {"number": 0.662, "distance_angstrom": 2.595}, "Te": {"number": 1.228, "distance_angstrom": 2.823}}}, "small_cells": {"asked": 6, "relaxed": 6, "with_hse06": 6, "whose_relaxation_ended_early": 0, "with_crystalline_order": 0}, "run_times": ["a learned potential's quench at 0.5 K/ps in LAMMPS, 4 melts to a run, 4 runs (399 to 401 atoms): 6,477 to 6,506 s each on 4 vCPUs (AMD EPYC).", "a learned potential's quench of 6 small cells in LAMMPS (80 atoms): 208 s on 4 vCPUs (AMD EPYC).", "r²SCAN-D3 relaxation, 6 runs (80 to 81 atoms): 347 to 676 s each on 16 vCPUs (Intel Xeon).", "r²SCAN-D3 single point, 6 runs (80 to 81 atoms): 27 to 62 s each on 16 vCPUs (Intel Xeon).", "HSE06 single point, 6 runs (80 to 81 atoms): 268 to 485 s each on 16 vCPUs (AMD EPYC, Intel Xeon)."]}